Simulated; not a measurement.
{"material": "HfO2 with La on 3.12% of the cation sites and Ta on 3.12% of the cation sites, stress-free", "series": ["Fluorite oxides with 1 La on cation sites and 1 Ta on cation sites, in a cell of 32 formula units, stress-free: the host changes", "HfO2 with 1 X on cation sites and 1 Ta on cation sites, in a cell of 32 formula units, stress-free: the element X changes", "HfO2 with 1 La on cation sites and 1 X on cation sites, in a cell of 32 formula units, stress-free: the element X changes", "HfO2 with n La on cation sites and n Ta on cation sites, in a cell of 32 formula units, stress-free: the number n changes"], "method": "Plane-wave PAW DFT in our DFT code, with static nuclei, in a neutral periodic cell of 32 formula units, Hf30LaTaO64. Structures were searched with the learned potential PET-MAD, which also proposed the steps, and relaxed on r²SCAN+rVV10's forces at the k-point (¼, ¼, ¼). Values in r²SCAN, PBEsol and LDA are each relaxed again in that functional, on its own lattice, and HSE06's are single points on the r²SCAN+rVV10 structures. Energies, gaps and charges are taken on four k-points that include Γ, after a search for lower electronic states, which also tries spin in the main method, and in the others if the gap is narrow. A gap is between the last filled and the first empty level there, a defect's included. The smooth cutoff is centred at 570 eV, or 510 eV in HSE06. The cell's edges are free and its angles held, but for the monoclinic phase's own. The polar phase's long axis is a, its polar and spacer layers alternate along b, and its polar axis is c. Space groups are those of the pure oxides. Each phase was tested for a plateau by relaxing its atoms further, towards 0.001 eV/Å, and then its cell if they moved, and any fall of over 0.5 meV per formula unit was kept. The cations are in one fixed quasi-random arrangement. Coordinations are Hoppe's effective ones, with their weighted bond lengths. The search for the tetragonal phase leans against forms in which Hf and Zr lose their eighth bond, and of two searches for a sevenfold phase, one that keeps it whole is preferred to one that half collapses. Two cells' levels are lined up by the mean electrostatic potential at their O atoms. There is no vibrational, surface or interface energy.", "known_errors": ["The checks against measurements give mean differences, for r²SCAN+rVV10 unless another method is named. Our marks were set beforehand. A value's is in brackets, and changes between compositions or stresses have to be within 50% of their size, with 80% going the right way.", "The polar phase's lattice constants, against measured ones of HfO2 with Ce, Y or Zr and of ZrO2: 0.6% off on 16 values (mark 1%). This met our marks.", "The HSE06 gap, against a film of Hf0.5Zr0.5O2: 6% too high on 1 value (mark 10%). This met our marks.", "The tetragonal phase's energy over the monoclinic's at 0 K, against the heats of that change in hot HfO2 and ZrO2: 28% too high on 2 values (mark 30%); the change is 98% off. This missed our marks.", "Whether the dopants with which one lab found a high remanent polarisation (Y, La, Sr, Ba, Nd, Sm and Er) favour polar over monoclinic HfO2, at 6.25%, more than those with a low one (Al, Ga, In, Mg, Co and Ni): 42 of 42 pairs go the right way. This met our marks. The order within either group wasn't tested.", "Which way HfO2's phases move with more Y, Sr, Ba, Mg or Ce, against experiment: 5 of 6 go the right way. This met our marks. The wrong one is Mg's.", "Other dopants weren't checked, nor the effects of vacancies or strain.", "VASP's r²SCAN+rVV10 differs by 6% on 23 energies (of 36 meV per formula unit on average).", "In undoped crystals, on 33 energies (of 47 meV per formula unit on average), the differences from the RPA are 6% for r²SCAN+rVV10, 33% for r²SCAN, 13% for PBEsol, 35% for LDA and 50% for HSE06.", "A doped cell's stress-free phases are searched twice, the second time harder. So a lower form may remain.", "Another quasi-random arrangement of the dopants changed 84 energies between phases by 24% on average, and 28 meV per formula unit at most."], "doubts": ["Some of these results are doubtful; see the notes after them."], "energy_over_the_polar_phase_meV_per_formula_unit": {"monoclinic (P2₁/c)": {"r²SCAN+rVV10": -34.4, "r²SCAN": -51.0, "PBEsol": -51.0, "LDA": -39.8, "HSE06": -58.5, "methods_agree_on_the_sign": "yes"}, "antipolar orthorhombic (Pbca)": {"r²SCAN+rVV10": -20.2, "r²SCAN": -15.9, "PBEsol": -16.9, "LDA": -19.2, "HSE06": -13.1, "methods_agree_on_the_sign": "yes"}, "tetragonal (P4₂/nmc)": {"r²SCAN+rVV10": 67.0, "r²SCAN": 66.0, "PBEsol": 61.0, "LDA": 57.3, "HSE06": 61.7, "methods_agree_on_the_sign": "yes"}, "non-polar orthorhombic (Pbcn)": {"r²SCAN+rVV10": 54.5, "r²SCAN": 10.5, "PBEsol": 52.5, "LDA": 108.6, "HSE06": -12.9, "methods_agree_on_the_sign": "no"}}, "lowest_of_these": {"r²SCAN+rVV10": "monoclinic", "r²SCAN": "monoclinic", "PBEsol": "monoclinic", "LDA": "monoclinic", "HSE06": "monoclinic"}, "r²SCAN+rVV10_over_the_polar_phase_in_two_other_quasi_random_arrangements_searched_once_meV_per_formula_unit": [{"monoclinic": -35.8, "antipolar": -20.2, "tetragonal": 61.9, "Pbcn": 49.7}, {"monoclinic": -36.6, "antipolar": -18.6, "tetragonal": 67.3, "Pbcn": 51.5}], "changes": {"from": "HfO2, stress-free", "the monoclinic (P2₁/c) phase's energy over the polar phase's, in meV per formula unit": {"r²SCAN+rVV10": 9.8, "r²SCAN": 10.7, "PBEsol": 9.8, "LDA": 9.8, "HSE06": 10.8, "methods_agree_on_the_sign": "yes"}, "the antipolar orthorhombic (Pbca) phase's energy over the polar phase's, in meV per formula unit": {"r²SCAN+rVV10": -0.4, "r²SCAN": 0.1, "PBEsol": -0.2, "LDA": -0.6, "HSE06": 0.3, "methods_agree_on_the_sign": "too close to tell"}, "the tetragonal (P4₂/nmc) phase's energy over the polar phase's, in meV per formula unit": {"r²SCAN+rVV10": -14.3, "r²SCAN": -16.7, "PBEsol": -14.3, "LDA": -11.0, "HSE06": -15.5, "methods_agree_on_the_sign": "yes"}, "the non-polar orthorhombic (Pbcn) phase's energy over the polar phase's, in meV per formula unit": {"r²SCAN+rVV10": -11.4, "r²SCAN": -9.9, "PBEsol": -10.1, "LDA": -14.4, "HSE06": -8.8, "methods_agree_on_the_sign": "yes"}, "the polar phase's gap, in eV": {"r²SCAN+rVV10": -0.82, "r²SCAN": -0.79, "PBEsol": -0.7, "LDA": -0.71, "HSE06": -0.83, "methods_agree_on_the_sign": "yes"}, "the polar phase's last filled and first empty levels, in eV": {"HSE06": [0.06, -0.77]}}, "phases": {"polar orthorhombic (Pca2₁)": {"search": "PET-MAD relaxed 51 starts, of which 51 kept this phase, and r²SCAN+rVV10 refined 2.", "r²SCAN+rVV10": {"a_b_c_A": [5.245, 5.037, 5.061], "volume_per_cation_site_A3": 33.43, "by_element": {"La": {"coordination": 6.8, "bond_A": 2.36, "bader_charge_e": 2.15}, "Hf": {"coordination": 6.7, "bond_A": 2.132, "bader_charge_e": 2.73}, "Ta": {"coordination": 6.6, "bond_A": 2.048, "bader_charge_e": 3.04}, "O": {"coordination": 3.4, "bond_A": 2.13, "bader_charge_e": -1.36}}, "mean_anion_shifts_from_fluorite_A": {"tetragonal_along_a": 0.352, "polar_along_c": 0.285, "antipolar_along_c": 0.284}, "rms_shift_from_the_pure_phase_A": 0.08}, "r²SCAN": {"a_b_c_A": [5.263, 5.049, 5.078]}, "PBEsol": {"a_b_c_A": [5.242, 5.036, 5.059]}, "LDA": {"a_b_c_A": [5.194, 4.997, 5.015]}, "gap_eV": {"r²SCAN+rVV10": 4.16, "r²SCAN": 4.19, "PBEsol": 3.68, "LDA": 3.66, "HSE06": 5.31}}, "monoclinic (P2₁/c)": {"search": "PET-MAD relaxed 51 starts, of which 51 kept this phase, and r²SCAN+rVV10 refined 2.", "r²SCAN+rVV10": {"a_b_c_A": [5.262, 5.106, 5.201], "angles_deg": [90.0, 90.0, 99.0], "volume_per_cation_site_A3": 34.5, "by_element": {"La": {"coordination": 6.7, "bond_A": 2.346, "bader_charge_e": 2.14}, "Hf": {"coordination": 6.7, "bond_A": 2.128, "bader_charge_e": 2.72}, "Ta": {"coordination": 6.6, "bond_A": 2.046, "bader_charge_e": 3.04}, "O": {"coordination": 3.4, "bond_A": 2.128, "bader_charge_e": -1.36}}}, "r²SCAN": {"a_b_c_A": [5.305, 5.132, 5.197], "angles_deg": [90.0, 90.0, 99.3]}, "PBEsol": {"a_b_c_A": [5.278, 5.114, 5.191], "angles_deg": [90.0, 90.0, 99.4]}, "LDA": {"a_b_c_A": [5.218, 5.065, 5.156], "angles_deg": [90.0, 90.0, 99.3]}, "gap_eV": {"r²SCAN+rVV10": 4.13, "r²SCAN": 4.09, "PBEsol": 3.61, "LDA": 3.61, "HSE06": 5.26}, "last_filled_and_first_empty_levels'_shifts_from_the_polar_phase_eV": {"HSE06": [-0.01, -0.06]}}, "antipolar orthorhombic (Pbca)": {"search": "PET-MAD relaxed 51 starts, of which 51 kept this phase, and r²SCAN+rVV10 refined 2.", "r²SCAN+rVV10": {"a_b_c_A": [5.23, 5.01, 5.064], "volume_per_cation_site_A3": 33.17, "by_element": {"La": {"coordination": 6.9, "bond_A": 2.366, "bader_charge_e": 2.15}, "Hf": {"coordination": 6.8, "bond_A": 2.135, "bader_charge_e": 2.73}, "Ta": {"coordination": 6.7, "bond_A": 2.049, "bader_charge_e": 3.04}, "O": {"coordination": 3.4, "bond_A": 2.132, "bader_charge_e": -1.36}}}, "r²SCAN": {"a_b_c_A": [5.24, 5.025, 5.079]}, "PBEsol": {"a_b_c_A": [5.228, 5.009, 5.062]}, "LDA": {"a_b_c_A": [5.187, 4.967, 5.017]}, "gap_eV": {"r²SCAN+rVV10": 4.18, "r²SCAN": 4.17, "PBEsol": 3.68, "LDA": 3.66, "HSE06": 5.32}, "last_filled_and_first_empty_levels'_shifts_from_the_polar_phase_eV": {"HSE06": [-0.04, -0.03]}}, "tetragonal (P4₂/nmc)": {"search": "PET-MAD relaxed 59 starts, of which 48 kept this phase, and r²SCAN+rVV10 refined 10.", "r²SCAN+rVV10": {"a_b_c_A": [5.19, 5.08, 5.078], "volume_per_cation_site_A3": 33.47, "by_element": {"La": {"coordination": 7.8, "bond_A": 2.403, "bader_charge_e": 2.15}, "Hf": {"coordination": 6.5, "bond_A": 2.131, "bader_charge_e": 2.74}, "Ta": {"coordination": 5.6, "bond_A": 1.996, "bader_charge_e": 3.03}, "O": {"coordination": 3.3, "bond_A": 2.133, "bader_charge_e": -1.36}}, "rms_shift_from_the_pure_phase_A": 0.24, "share_of_Hf_and_Zr_with_eight_bonds_of_those_that_vacancies_allow": 0.5}, "r²SCAN": {"a_b_c_A": [5.218, 5.091, 5.089]}, "PBEsol": {"a_b_c_A": [5.179, 5.079, 5.077]}, "LDA": {"a_b_c_A": [5.104, 5.044, 5.042]}, "gap_eV": {"r²SCAN+rVV10": 4.45, "r²SCAN": 4.45, "PBEsol": 3.94, "LDA": 3.92, "HSE06": 5.61}, "last_filled_and_first_empty_levels'_shifts_from_the_polar_phase_eV": {"HSE06": [-0.14, 0.15]}}, "non-polar orthorhombic (Pbcn)": {"search": "PET-MAD relaxed 51 starts, of which 51 kept this phase, and r²SCAN+rVV10 refined 2.", "r²SCAN+rVV10": {"a_b_c_A": [5.715, 4.923, 5.214], "volume_per_cation_site_A3": 36.66, "by_element": {"La": {"coordination": 6.0, "bond_A": 2.353, "bader_charge_e": 2.17}, "Hf": {"coordination": 5.8, "bond_A": 2.081, "bader_charge_e": 2.74}, "Ta": {"coordination": 5.7, "bond_A": 1.99, "bader_charge_e": 3.05}, "O": {"coordination": 2.9, "bond_A": 2.08, "bader_charge_e": -1.36}}}, "r²SCAN": {"a_b_c_A": [5.747, 4.925, 5.234]}, "PBEsol": {"a_b_c_A": [5.715, 4.926, 5.209]}, "LDA": {"a_b_c_A": [5.603, 4.917, 5.142]}, "gap_eV": {"r²SCAN+rVV10": 4.73, "r²SCAN": 4.72, "PBEsol": 4.22, "LDA": 4.25, "HSE06": 5.87}, "last_filled_and_first_empty_levels'_shifts_from_the_polar_phase_eV": {"HSE06": [-0.3, 0.26]}}}, "r²SCAN+rVV10_structure_of_the_polar_phase": {"cell_A": [[10.49, 0.0, 0.0], [0.0, 10.074, 0.0], [0.0, 0.0, 10.122]], "fractional_positions": {"La": "0.0070 0.0010 0.0019", "Hf": "0.0174 0.0087 0.5007; 0.9844 0.2447 0.2531; 0.9851 0.2418 0.7505; 0.0155 0.5093 0.9990; 0.0170 0.5092 0.4994; 0.9818 0.7415 0.2540; 0.9834 0.7372 0.7452; 0.2362 0.0111 0.2540; 0.2354 0.0084 0.7478; 0.2645 0.2397 0.9969; 0.2662 0.2418 0.5011; 0.2343 0.5081 0.7513; 0.2707 0.7409 0.9976; 0.2677 0.7426 0.5015; 0.5164 0.0087 0.0008; 0.5170 0.0082 0.4997; 0.4857 0.2426 0.2516; 0.4837 0.2400 0.7509; 0.5163 0.5077 0.9991; 0.5166 0.5069 0.5006; 0.4838 0.7432 0.2485; 0.4857 0.7409 0.7490; 0.7340 0.0119 0.2497; 0.7329 0.0091 0.7493; 0.7638 0.2456 0.0022; 0.7678 0.2414 0.5016; 0.7326 0.5113 0.2507; 0.7335 0.5068 0.7472; 0.7654 0.7365 0.9958; 0.7648 0.7425 0.5009", "Ta": "0.2333 0.5107 0.2484", "O": "0.1392 0.1555 0.1345; 0.1176 0.1466 0.3781; 0.1329 0.1441 0.6232; 0.1289 0.1558 0.8678; 0.0700 0.4190 0.1890; 0.1877 0.4133 0.4226; 0.0681 0.4101 0.6775; 0.1853 0.4135 0.9342; 0.1397 0.6424 0.1276; 0.1186 0.6433 0.3731; 0.1353 0.6430 0.6231; 0.1174 0.6425 0.8739; 0.0750 0.9068 0.2073; 0.1899 0.9147 0.4414; 0.0653 0.9102 0.6842; 0.1975 0.9031 0.9209; 0.3839 0.1120 0.1260; 0.3687 0.1069 0.3769; 0.3842 0.1060 0.6246; 0.3692 0.1021 0.8755; 0.3148 0.3525 0.1870; 0.4347 0.3392 0.4322; 0.3157 0.3394 0.6809; 0.4321 0.3398 0.9313; 0.3808 0.6013 0.1277; 0.3612 0.6027 0.3707; 0.3844 0.6044 0.6234; 0.3695 0.6043 0.8740; 0.3205 0.8430 0.1772; 0.4353 0.8381 0.4289; 0.3200 0.8383 0.6795; 0.4422 0.8346 0.9328; 0.6305 0.1470 0.1255; 0.6174 0.1460 0.3751; 0.6338 0.1447 0.6248; 0.6126 0.1437 0.8758; 0.5665 0.4100 0.1792; 0.6845 0.4103 0.4305; 0.5657 0.4087 0.6794; 0.6808 0.4100 0.9284; 0.6314 0.6455 0.1254; 0.6136 0.6448 0.3757; 0.6333 0.6440 0.6247; 0.6188 0.6436 0.8738; 0.5684 0.9115 0.1822; 0.6847 0.9112 0.4300; 0.5661 0.9102 0.6791; 0.6877 0.9124 0.9317; 0.8719 0.1201 0.1364; 0.8685 0.1056 0.3786; 0.8849 0.1047 0.6255; 0.8544 0.1204 0.8676; 0.8203 0.3507 0.1800; 0.9355 0.3407 0.4321; 0.8183 0.3408 0.6786; 0.9385 0.3371 0.9360; 0.8836 0.6091 0.1237; 0.8654 0.6064 0.3744; 0.8827 0.6037 0.6215; 0.8669 0.5899 0.8722; 0.8233 0.8480 0.1724; 0.9347 0.8367 0.4344; 0.8149 0.8390 0.6788; 0.9280 0.8146 0.9194"}}, "notes_on_the_results": {"doubts": ["The cell that is listed as tetragonal is so only on average. It has distorted with the cell's own period, and only 50% of the Hf and Zr that could have eight bonds keep them. An undistorted tetragonal phase would lie higher."]}, "run_times": ["one phase's search with PET-MAD, and its r²SCAN+rVV10 relaxations in our DFT code, 20 runs (96 atoms): 146 to 1,779 s each on 8 vCPUs (AMD EPYC).", "tighter r²SCAN+rVV10 relaxations of the phases in our DFT code, 15 runs (96 atoms): 49 to 219 s each on 8 vCPUs (AMD EPYC, Intel Xeon).", "r²SCAN+rVV10 single points in our DFT code, with a search for lower electronic states and Bader charges (96 atoms): 1,136 s on 16 vCPUs (AMD EPYC).", "the phases, bands and saddle relaxed again in r²SCAN, in our DFT code, with steps from PET-MAD (96 atoms): 2,730 s on 8 vCPUs (AMD EPYC).", "tighter r²SCAN relaxations of the phases in our DFT code (96 atoms): 876 s on 8 vCPUs (Intel Xeon).", "r²SCAN single points in our DFT code, with a search for lower electronic states (96 atoms): 670 s on 16 vCPUs (AMD EPYC).", "the phases, bands and saddle relaxed again in PBEsol, in our DFT code, with steps from PET-MAD (96 atoms): 2,173 s on 8 vCPUs (AMD EPYC).", "tighter PBEsol relaxations of the phases in our DFT code (96 atoms): 912 s on 8 vCPUs (Intel Xeon).", "PBEsol single points in our DFT code, with a search for lower electronic states (96 atoms): 202 s on 16 vCPUs (AMD EPYC).", "the phases, bands and saddle relaxed again in LDA, in our DFT code, with steps from PET-MAD (96 atoms): 2,616 s on 8 vCPUs (AMD EPYC).", "tighter LDA relaxations of the phases in our DFT code (96 atoms): 591 s on 8 vCPUs (Intel Xeon).", "LDA single points in our DFT code, with a search for lower electronic states (96 atoms): 136 s on 16 vCPUs (AMD EPYC).", "HSE06 single points in our DFT code, with a search for lower electronic states (96 atoms): 78 s on one H200.", "r²SCAN+rVV10 single points in our DFT code, with a search for lower electronic states, 3 runs (96 atoms): 158 to 239 s each on 16 vCPUs (AMD EPYC, Intel Xeon).", "HSE06 single points in our DFT code, with a search for lower electronic states (96 atoms): 87 s on one H100."]}